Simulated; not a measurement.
{"formula": "Sr2PtSb2", "space_group": "C2/m", "property": "electric field gradients and quadrupole couplings", "method": {"name": "r²SCAN+rVV10", "program": "dft", "known_error": "These runs use's own PAW data, which differ from the ground state's."}, "notes": ["The gradients are for atoms at rest. Vzz is the tensor's principal value of largest size. A coupling is the size of eQVzz/h, for the isotope's tabulated quadrupole moment Q (Stone, IAEA, INDC(NDS)-0833, 2021). A site's number counts its element's sites in the structure's order.", "Spin–orbit coupling is left out, which can move the gradients at and beside Pt and Sb. In our tests it moved some heavy elements' by next to nothing, and Bi's in Bi₂Se₃ by over half.", "We haven't compared a gradient at Pt with measurement, so the known error doesn't cover it."], "structure": {"cell": {"a": 11.801, "b": 4.621, "c": 11.906, "beta": 115.56}, "sites": [["Sr", "4i", 0.0887, 0, 0.3963], ["Sr", "4i", 0.3012, 0, 0.8581], ["Pt", "4i", 0.4352, 0, 0.1893], ["Sb", "4i", 0.045, 0, 0.9062], ["Sb", "4i", 0.3666, 0, 0.3751]], "relaxed_in": "r²SCAN+rVV10", "starting_structure": "a calculated one from the Alexandria database"}, "values": {"sites": {"Sr1": {"Vzz_1e21_V_per_m2": -3.45, "asymmetry": 0.45, "isotope": "87Sr", "quadrupole_coupling_size_MHz": 25.5, "highest_NQR_line_MHz": 4.17}, "Sr2": {"Vzz_1e21_V_per_m2": -2.84, "asymmetry": 0.44, "isotope": "87Sr", "quadrupole_coupling_size_MHz": 21.0, "highest_NQR_line_MHz": 3.44}, "Pt": {"Vzz_1e21_V_per_m2": 31.6, "asymmetry": 0.02, "Vzz_axis": "at 87° to its shortest bond (to Sb)"}, "Sb1": {"Vzz_1e21_V_per_m2": 26.8, "asymmetry": 0.58, "isotope": "121Sb", "quadrupole_coupling_size_MHz": 352, "highest_NQR_line_MHz": 99.8}, "Sb2": {"Vzz_1e21_V_per_m2": 28.6, "asymmetry": 0.43, "isotope": "121Sb", "quadrupole_coupling_size_MHz": 376, "highest_NQR_line_MHz": 109}}}, "ground_state": {"method": "r²SCAN+rVV10", "program": "dft", "energy_above_hull_meV_per_atom": 57, "magnetic_order": "none"}, "notes_on_the_results": {"notes": ["By Löwdin's projections in the DFT code, Pt's d orbitals hold 9.18 electrons, and dxy + dx²−y² − (dxz + dyz)/2 − dz² is −0.11, with z along the axis of Vzz. These counts move charge from anions to cations, so they compare only between sites with like neighbours, and to about 0.03 electron. A positive imbalance makes Vzz more positive, but uneven p orbitals, which aren't counted, often outweigh it.", "The gradient at Pt is what is left of large parts that cancel.", "At Sr1, Sr2, Sb1 and Sb2, a coarser mesh of k-points may change the gradient by up to a quarter, or by 0.04 × 10²¹ V/m² where it is small."]}, "run_times": {"this_property": ["r²SCAN+rVV10 single point with electric field gradients (10 atoms, 1,512 k-points): 1.8 min on 16 vCPUs (Intel Xeon).", "r²SCAN+rVV10 single point with electric field gradients on a coarser k-mesh as a check (10 atoms, 675 k-points): 2.6 min on 4 vCPUs (Intel Xeon).", "r²SCAN+rVV10 single point (10 atoms, 384 k-points): 26 s on 16 vCPUs (AMD EPYC).", "Together these used 46 vCPU-minutes."]}}